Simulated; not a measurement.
{"property": "charge levels of a point defect", "host": "wurtzite AlN", "formula": "AlN", "space_group": "P6_3mc", "defect": "an interstitial N", "symbol": "N_i", "method": "The defects' values and the gaps are calculated by DFT, and not measured. The main ones are the hybrid HSE06's, with PBE0's and r²SCAN's beside them where those were obtained. The program is the DFT code, a plane-wave PAW code, at 420 eV, with one mean-value k-point in each supercell. In every functional the cell is held at r²SCAN's lattice, and the host's sites and the distances between them are r²SCAN's. At each charge r²SCAN relaxed many starts in the small cell (sites, bonds made or broken, spins and random moves), and the best of those in the main cell. HSE06 then relaxed the best few at the charges that might be stable, with further starts where a carrier might settle on one atom. PBE0, whose gap is wider, relaxed HSE06's lowest states again. Charged cells have Kumagai and Oba's correction (Phys. Rev. B 89, 195205), by our own code, with the static permittivity. Band edges are the perfect crystal's in the same functional, a hybrid's from a coarse mesh plus r²SCAN's change to a fine one, and they aren't shifted to the measured gap. As a check of the size, r²SCAN's lowest structures were relaxed again in the large cell. There is no spin–orbit coupling, dispersion term or vibrational energy. Each run's spin is collinear and fixed. Open shells with no net spin were tried only on dangling bonds in a covalent crystal, or where some moments had turned over by themselves. Holes on separate anions were mostly tried only with parallel spins, so their net spin is undecided.", "known_error": "Against 60 measured levels of pairs, most of them in Si and none a deep one in an oxide, this method's HSE06 missed by 0.09 eV on average and by at most 0.42, so close levels or spins may be in the wrong order, and 14 of the 60 came out metastable or at or beyond a band's edge. Against 18 measured binding energies HSE06 missed by 0.21 eV on average and by at most 0.74, nearly always binding too strongly. Other functionals' values weren't checked against measurements. Levels in wide-gap oxides and nitrides are probably less sure, since they move with the share of exact exchange. The large cell moved about 95% of r²SCAN's levels and bindings by 0.09 eV or less, though it tends to move a layered host's further. Searching 61 defects again, with three times the random moves, found a lower state in HSE06 for 5 of them, by 0.2 to 0.5 eV, and at 7 of 183 stable charges.", "definitions": "Each charge has the lowest sites, shape and spin that were found for it, so a level may join states on unlike sites. Levels are thermodynamic. Stable charges, structures and unlabelled values are HSE06's. A level at or just beyond an edge is of a localised state, and may lie inside the real gap, above all where HSE06's is too narrow. Another functional's values are for the same charges, from its own valence band, and may lie outside its own gap. They're left out where no such state was obtained in it, or its lowest isn't counted. A state isn't counted if a carrier has over 30% of its weight spread on the far half of the atoms, so shallow, hydrogen-like levels are missing, and such a donor or acceptor shows as charged across the gap. Nor is one in which the host breaks down at an extreme charge, by joining its anions with more holes than the parts bring or by further atoms leaving their sites, though most that have a milder charge's shape do count, as do most pairs with v_O at +2. Such states weren't searched in full. A state's energy is its cell's less the perfect cell's, with its electrons exchanged at the valence band's top and no reservoir for its atoms. Its nearest atoms are in Å from its middle. An atom's moment is the spin in its share of the cell, which can be a neighbour's dangling bond's. A small v is a vacancy.", "notes_with_values_in_HSE06_unless_they_name_another_method": [], "band_gap_eV": {"HSE06": 5.6, "PBE0": 6.32, "r2SCAN": 4.88}, "stable_charges_in_HSE06": [3, 2, 1, 0, -1, -3], "charge_transition_levels": [{"transition": "(+3/+2)", "above_valence_band_eV": {"HSE06": 0.1, "PBE0": 0.47, "r2SCAN": -0.53, "r2SCAN_in_the_large_cell": -0.49}, "below_conduction_band_in_HSE06_eV": 5.5}, {"transition": "(+2/+1)", "above_valence_band_eV": {"HSE06": 0.52, "PBE0": 0.89, "r2SCAN": -0.03, "r2SCAN_in_the_large_cell": -0.04}, "below_conduction_band_in_HSE06_eV": 5.08}, {"transition": "(+1/0)", "above_valence_band_eV": {"HSE06": 2.23, "PBE0": 2.6, "r2SCAN": 1.7, "r2SCAN_in_the_large_cell": 1.7}, "below_conduction_band_in_HSE06_eV": 3.37}, {"transition": "(0/-1)", "above_valence_band_eV": {"HSE06": 2.71, "PBE0": 3.09, "r2SCAN": 2.13, "r2SCAN_in_the_large_cell": 2.14}, "below_conduction_band_in_HSE06_eV": 2.89}, {"transition": "(-1/-3)", "above_valence_band_eV": {"HSE06": 5.01, "PBE0": 5.4, "r2SCAN": 4.4, "r2SCAN_in_the_large_cell": 4.42}, "below_conduction_band_in_HSE06_eV": 0.58}], "levels_of_metastable_charges_between": [{"transition": "(-2/-3)", "above_valence_band_eV": {"HSE06": 4.2, "r2SCAN": 3.72}, "below_conduction_band_in_HSE06_eV": 1.39}], "states": [{"method": "HSE06", "charge": 4, "stable_for_fermi_levels_eV": null, "net_spin_μB": 1, "structure": "One N lies between the sites, with 2 N at 1.22 to 1.30 Å and 1 Al at 1.99 Å. Of the host's other atoms, these have drawn together: N–Al from 3.08 to 1.98 Å, Al–Al from 3.07 to 2.53 Å, Al–Al from 3.07 to 2.53 Å and Al–N from 3.08 to 2.12 Å. Of the host's other atoms, these have drawn apart: Al–N from 1.89 to 2.73 Å, Al–N from 1.90 to 2.53 Å and Al–N from 1.90 to 3.25 Å. Its largest moments, in μB, are 0.53 on N and 0.16 on N.", "energy_eV": {"HSE06": -380.507}, "of_which_Kumagai_Oba_correction_eV": 3.188}, {"method": "HSE06", "charge": 3, "stable_for_fermi_levels_eV": [0.0, 0.1], "net_spin_μB": 0, "structure": "One N lies 0.75 Å from a 4-fold site of N, with 1 N at 1.10 Å. Of the host's other atoms, these have drawn together: N–Al from 3.08 to 2.07 Å. Of the host's other atoms, these have drawn apart: Al–N from 1.90 to 2.82 Å, Al–N from 1.89 to 2.62 Å and Al–N from 1.89 to 2.62 Å.", "energy_eV": {"HSE06": -381.763}, "of_which_Kumagai_Oba_correction_eV": 1.921, "nearest_atoms": ["N 0.00 0.00 0.00", "N 0.00 0.98 0.50", "Al 0.00 0.59 -2.29", "Al 1.99 -0.57 1.24", "Al -1.99 -0.57 1.24"], "next_state_found": {"method": "HSE06", "higher_by_eV": {"HSE06": 0.15}, "net_spin_μB": 0, "structure": "One N lies 0.83 Å from a 4-fold site of N, with 1 N at 1.11 Å and 1 Al at 1.94 Å. Of the host's other atoms, these have drawn together: N–Al from 3.08 to 2.07 Å. Of the host's other atoms, these have drawn apart: Al–N from 1.90 to 3.04 Å."}}, {"method": "HSE06", "charge": 2, "stable_for_fermi_levels_eV": [0.1, 0.52], "net_spin_μB": 1, "structure": "One N lies 0.63 Å from a 4-fold site of N, with 1 N at 1.17 Å and 1 Al at 1.93 Å. Of the host's other atoms, these have drawn together: N–Al from 3.08 to 2.22 Å. Of the host's other atoms, these have drawn apart: Al–N from 1.90 to 2.85 Å and N–Al from 1.89 to 2.78 Å. Its largest moments, in μB, are 0.56 on N and 0.27 on N.", "energy_eV": {"HSE06": -381.666}, "of_which_Kumagai_Oba_correction_eV": 0.894, "nearest_atoms": ["N 0.00 0.00 0.00", "N 0.18 -1.07 0.46", "Al 0.17 1.68 0.94", "Al 0.15 -0.53 -2.34", "Al -1.66 -1.67 0.95"], "next_state_found": {"method": "HSE06", "higher_by_eV": {"HSE06": 1.29}, "net_spin_μB": 3, "structure": "One N lies 0.83 Å from a 4-fold site of N, with 1 N at 1.27 Å and 2 Al at 1.92 to 1.95 Å. Of the host's other atoms, these have drawn apart: Al–N from 1.90 to 2.75 Å and Al–N from 1.89 to 2.47 Å. Its largest moments, in μB, are 0.93 on N, 0.78 on N and 0.66 on N."}}, {"method": "HSE06", "charge": 1, "stable_for_fermi_levels_eV": [0.52, 2.23], "net_spin_μB": 2, "structure": "One N lies 0.64 Å from a 4-fold site of N, with 1 N at 1.26 Å and 2 Al at 1.90 to 1.92 Å. Of the host's other atoms, these have drawn apart: Al–N from 1.90 to 2.69 Å and N–Al from 1.89 to 2.62 Å. Its largest moments, in μB, are 0.84 on N and 0.79 on N.", "energy_eV": {"HSE06": -381.144}, "of_which_Kumagai_Oba_correction_eV": 0.258, "nearest_atoms": ["N 0.00 0.00 0.00", "N 0.00 -1.01 0.75", "Al 0.00 1.60 1.02", "Al 0.00 -0.41 -1.87", "N 0.00 1.41 -2.20", "Al 1.76 -1.58 1.13", "Al -1.76 -1.58 1.13"]}, {"method": "HSE06", "charge": 0, "stable_for_fermi_levels_eV": [2.23, 2.71], "net_spin_μB": 1, "structure": "One N lies 0.75 Å from a 4-fold site of N, with 1 N at 1.36 Å and 3 Al at 1.84 to 2.23 Å. Of the host's other atoms, these have drawn apart: N–Al from 1.89 to 2.56 Å and N–Al from 1.89 to 2.56 Å. Its largest moments, in μB, are 0.61 on N and 0.22 on N.", "energy_eV": {"HSE06": -378.917}, "of_which_Kumagai_Oba_correction_eV": 0, "nearest_atoms": ["N 0.00 0.00 0.00", "N 0.00 -0.84 -1.07", "Al -1.69 0.72 0.06", "Al 1.69 0.72 0.06", "Al 0.00 -0.33 2.21", "Al 0.00 -2.38 -0.07", "N 1.64 0.62 1.92", "N -1.64 0.63 1.92"], "next_state_found": {"method": "HSE06", "higher_by_eV": {"HSE06": 0.15}, "net_spin_μB": 1, "structure": "One N lies 0.81 Å from a 4-fold site of N, with 1 N at 1.36 Å and 2 Al at 1.77 to 1.85 Å. Of the host's other atoms, these have drawn apart: Al–N from 1.89 to 2.87 Å. Its largest moments, in μB, are 0.60 on N and 0.20 on N."}}, {"method": "HSE06", "charge": -1, "stable_for_fermi_levels_eV": [2.71, 5.01], "net_spin_μB": 0, "structure": "One N lies 0.90 Å from a 4-fold site of N, with 1 N at 1.49 Å and 4 Al at 1.75 to 2.03 Å. Of the host's other atoms, these have drawn apart: N–Al from 1.89 to 2.87 Å.", "energy_eV": {"HSE06": -376.205}, "of_which_Kumagai_Oba_correction_eV": 0.15, "nearest_atoms": ["N 0.00 0.00 0.00", "N 0.78 -0.47 -1.18", "Al -1.51 0.87 -0.07", "Al 1.87 0.69 -0.21", "Al 0.26 -0.16 2.00", "Al 0.34 -1.99 -0.21", "N -1.42 0.82 1.82"], "next_state_found": {"method": "HSE06", "higher_by_eV": {"HSE06": 0.13}, "net_spin_μB": 0, "structure": "One N lies 0.80 Å from a 4-fold site of N, with 1 N at 1.50 Å and 3 Al at 1.76 to 1.90 Å. Of the host's other atoms, these have drawn apart: Al–N from 1.89 to 2.91 Å."}}, {"method": "HSE06", "charge": -2, "stable_for_fermi_levels_eV": null, "net_spin_μB": 1, "structure": "One N lies between the sites, with 3 Al at 1.77 to 1.92 Å and 1 N at 2.08 Å. Of the host's other atoms, these have drawn together: N–Al from 3.08 to 1.97 Å. Of the host's other atoms, these have drawn apart: Al–N from 1.90 to 3.10 Å. Its largest moments, in μB, are 0.42 on N and 0.39 on N.", "energy_eV": {"HSE06": -370.382}, "of_which_Kumagai_Oba_correction_eV": 0.681}, {"method": "HSE06", "charge": -3, "stable_for_fermi_levels_eV": [5.01, 5.6], "net_spin_μB": 0, "structure": "One N lies between the sites, with 5 Al at 1.78 to 2.03 Å. Of the host's other atoms, these have drawn together: N–Al from 3.08 to 1.90 Å. Of the host's other atoms, these have drawn apart: Al–N from 1.90 to 3.13 Å.", "energy_eV": {"HSE06": -366.177}, "of_which_Kumagai_Oba_correction_eV": 1.581, "nearest_atoms": ["N 0.00 0.00 0.00", "Al -1.03 0.60 -1.32", "Al -1.01 -0.98 1.39", "Al 0.34 1.37 1.39", "Al 0.35 -1.78 -0.88", "Al 1.72 0.60 -0.88", "N -1.36 0.79 1.80", "N 2.13 0.67 1.00", "N 0.50 -2.19 1.00", "N -1.24 -1.22 -1.86", "N 0.44 1.69 -1.85"], "next_state_found": {"method": "HSE06", "higher_by_eV": {"HSE06": 0.08}, "net_spin_μB": 0, "structure": "One N lies between the sites, with 6 Al at 1.93 to 2.02 Å and 3 N at 2.29 to 2.30 Å."}}], "search": {"charges_tried": [-5, -4, -3, -2, -1, 0, 1, 2, 3, 4, 5], "r2SCAN_relaxations_in_the_small_cell": 763, "r2SCAN_relaxations_in_the_main_cell": 79, "HSE06_relaxations": 29}, "host_crystal": {"lattice": "relaxed in r²SCAN", "primitive_cell_Å": ["3.1066 0.0000 0.0000", "-1.5533 2.6904 0.0000", "0.0000 0.0000 4.9785"], "atoms_Å": ["Al 0.0000 1.7936 0.0010", "Al 1.5533 0.8968 2.4902", "N 0.0000 1.7936 1.9008", "N 1.5533 0.8968 4.3900"], "static_permittivity_in_r2SCAN_xx_yy_zz": [7.7, 7.7, 9.1], "supercells": {"small": {"atoms": 72, "nearest_image_Å": 9.6}, "main": {"atoms": 160, "nearest_image_Å": 12.4, "matrix": [[-4, 0, 0], [1, -2, 2], [2, 5, 0]], "k_point": [0.188, 0.145, 0.25]}, "large": {"atoms": 320, "nearest_image_Å": 15.9}}}, "run_times": ["search of many r²SCAN relaxations, four at a time, in the small cell, 11 runs (73 atoms): 317 to 1,103 s each on 16 vCPUs (AMD EPYC).", "r²SCAN relaxation, in the main cell, 80 runs: 26 to 311 s each on 8 vCPUs (AMD EPYC).", "HSE06 band edges, in the primitive cell (4 atoms): 8 s on 32 vCPUs (AMD EPYC).", "r²SCAN band edges, in the primitive cell, 2 runs (4 atoms): 6 to 10 s each on 32 vCPUs (AMD EPYC).", "HSE06 relaxation, in the main cell, 30 runs: 5 to 22 s each on one H100.", "r²SCAN relaxation, in the large cell: 29 s on 32 vCPUs (AMD EPYC).", "r²SCAN relaxation, in the large cell, 6 runs: 5 to 8 s each on one H100.", "PBE0 relaxation, in the main cell, 7 runs: 4 to 9 s each on one H100.", "PBE0 band edges, in the primitive cell (4 atoms): 9 s on 32 vCPUs (AMD EPYC)."]}